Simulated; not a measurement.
{"formula": "V3CoIr6", "space_group": "P2_1/m", "property": "plasma frequency and Fermi velocity", "method": {"name": "r²SCAN", "program": "The DFT code and BoltzTraP2 26.3.1", "known_error": "In our tests on 28 metals, its plasma frequencies missed the measured ones by 13% in the median and were mostly too high, most of all in the magnets Fe and FeSn, at 1.7 and 2.6 times the measured."}, "notes": ["BoltzTraP2 interpolated the bands from 12084 irreducible k-points. The sums over the Fermi surface are at 300 K, without spin–orbit coupling. The plasma frequency is Drude's, unscreened. All electrons are taken to have one mean free path λ, which isn't calculated. Correlations that make electrons heavier are left out.", "These are the figures of the magnetic order that is given, and can change much with that order.", "The remaining notes are on the crystal's structure and ground state.", "r²SCAN puts the magnetic metals Cr, Fe and Co too low in energy beside many of their compounds, so one that has been made can seem unstable, most of all where that element is among its competing phases.", "r²SCAN can give a metal moments that are too large, or that the real one lacks, and can choose the wrong order."], "structure": {"cell": {"a": 7.173, "b": 4.284, "c": 9.37, "beta": 110.02}, "sites": [["V", "2e", 0.0898, 0.25, 0.2335], ["V", "2e", 0.298, 0.25, 0.0276], ["V", "2e", 0.6877, 0.25, 0.6273], ["Co", "2e", 0.9053, 0.25, 0.4351], ["Ir", "2e", 0.088, 0.25, 0.7235], ["Ir", "2e", 0.2863, 0.25, 0.5273], ["Ir", "2e", 0.4986, 0.25, 0.3303], ["Ir", "2e", 0.4989, 0.25, 0.8341], ["Ir", "2e", 0.7026, 0.25, 0.1348], ["Ir", "2e", 0.8921, 0.25, 0.9288]], "relaxed_in": "r²SCAN", "starting_structure": "a calculated one from the Alexandria database"}, "values": {"plasma_frequency_eV": 2.94, "rms_fermi_velocity_1e5_m_per_s": 2.81, "resistivity_times_mean_free_path_1e-16_ohm_m2": 17.8, "lowest_plasma_frequency_eV": 2.55, "highest_plasma_frequency_eV": 3.54, "resistivity_times_mean_free_path_along_best_axis_1e-16_ohm_m2": 12.4, "resistivity_times_mean_free_path_along_worst_axis_1e-16_ohm_m2": 23.5, "spin_polarisation_of_current_percent": -10}, "ground_state": {"method": "r²SCAN", "program": "dft", "energy_above_hull_meV_per_atom": 58, "magnetic_order": "ferrimagnetic"}, "notes_on_the_results": {"notes": ["The plasma frequency is 3.54 eV along b, 2.62 at 19° from c and 2.55 at 19° from the normal to the bc plane, with a root mean square of 2.94.", "The resistivity times λ is 12.4 × 10⁻¹⁶ Ω m² along b, 22.2 at 7° from the normal to the ab plane and 23.5 at 7° from a, with a harmonic mean of 17.8.", "The mean plasma frequency is 1.97 eV for the majority spin and 2.18 eV for the minority spin, which add in squares. In these sums the two spins have 0.23 and 0.34 states per eV and atom, with root-mean-square velocities of 2.99 and 2.68 × 10⁵ m/s. With one relaxation time, the current's spin polarisation is 10%, in favour of the minority spin."]}, "run_times": {"this_property": ["r²SCAN single point with band energies, 63 runs (20 atoms, 320 k-points, spin-polarised): from 47 s (bands at 84 k-points) to 5.6 min (bands at 320 k-points) on 16 vCPUs, summing to 3.1 h.", "BoltzTraP2, band interpolation and Boltzmann transport, 4 runs (20 atoms, 21 bands): from 5 s (574 irreducible k-points) to 22 s (1,562 irreducible k-points) on 4 vCPUs (AMD EPYC), summing to 41 s.", "BoltzTraP2, band interpolation and Boltzmann transport, 2 runs (20 atoms, 21 bands): 43 s (4,272 irreducible k-points) and 7.4 min (12,084 irreducible k-points) on 32 vCPUs.", "Together these used 53 vCPU-hours."]}}